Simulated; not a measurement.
{"material": "amorphous SiO₂/largely crystalline HfO₂ with an oxide layer of 75% V and 25% Lu", "family": "dipole layers between amorphous silica and largely crystalline hafnia", "design": {"dopant": "Lu", "codopant": "V", "share": 75}, "added_cations_1e14_per_cm2": {"Lu": 1.81, "V": 5.44}, "method": "Learned potentials made this structure. NEP89 quenched the two films, and PET-MAD relaxed them, and then, with every mass set to 25 u, melted the middle of the stack at 5000 K, held it at 3200 K for 4.5 ps, cooled it to 1400 K in 9 ps and then to 100 K, and relaxed it. r²SCAN at 500 eV (PAW, Γ point, dipole correction) then relaxed it for up to 12 steps, towards 0.12 eV/Å. Atoms tagged 0 stayed where the potentials put them, and those tagged 2 moved as one body. The undoped stacks' and crystalline oxides' values were calculated beforehand in the DFT code, with the same PAW files. A threshold shift is the vacuum step of a blank, which is the same stack with a layer of HfO₂, less this stack's.", "check_against_measurements": "This method missed its check: for six elements, differences between mean shifts were 0.32 V off, where 0.25 was allowed and predicting no change gives 0.44. That supports a large change's direction, and not its size. The other quantities are unchecked. No measured shift was compared for Lu. No measured shift was compared for V.", "limits": "There is no silicon channel, gate metal or fixed charge, and the layer was put at the interface by hand. The potentials have no explicit long-range electrostatics. PET-MAD's energies favour large dipoles more than r²SCAN's do, so it probably exaggerates differences between layers. The slab's free faces can set its gap. The melt's height is fixed by an assumed volume for each oxide, which the added thickness mostly repeats.", "note": "This is one small glass. Its step scatters from glass to glass by 0.6 to 1.2 V, depending on the layer, so only the mean of many is a prediction. A state's shares are as the DFT code divides it among the atoms, and another division would give other shares.", "zero_of_the_shifts": "The blank only adds HfO₂ to HfO₂, which should shift nothing, yet its vacuum step lies 0.26 ± 0.05 V from that of the stack with no layer, for an unknown cause. So the zero of these shifts is unsure by about that much, and those from the blank were mostly more negative than the measured ones. This layer's mean shift is negative from the blank and positive from the stack with no layer, so the calculation doesn't show which way it moves a threshold.", "threshold_shift_of_all_cells_V": {"mean": -0.112, "standard_error": 0.066, "cells": 127, "mean_from_the_stack_with_no_layer": 0.15}, "r2SCAN": {"vacuum_step_hafnia_less_silica_eV": -1.564, "slab_gap_eV": 2.025, "highest_filled_state_shares": {"O": 0.9, "Si": 0.03, "Hf": 0.0, "V": 0.0, "Lu": 0.06}, "lowest_empty_state_shares": {"O": 0.23, "Si": 0.0, "Hf": 0.02, "V": 0.74, "Lu": 0.01}, "threshold_shift_V": -0.054, "largest_force_left_eV_per_angstrom": 0.118, "dopants": {"Lu": {"effective_coordination_number": 3.94, "oxygen_bond_angstrom": 2.119, "share_of_its_oxygens_on_Si": 0.38, "share_of_its_oxygens_on_Hf": 0.5}, "V": {"effective_coordination_number": 3.83, "oxygen_bond_angstrom": 1.73, "share_of_its_oxygens_on_Si": 0.04, "share_of_its_oxygens_on_Hf": 0.83}}, "Si_O_Si_bridges": 46, "oxygens_on_one_Si": 4, "O_O_bonds": 0}, "structure_from_the_learned_potentials": {"cell_angstrom": [10.5, 10.5, 30.0], "elements": "O O O O O O Si Si O Si Si O Si Si O O O Si O O O O O Si O Si O O O O O O Si O O Si Si Si O Si O O O O Si O O O Si O O Si Si Si O Si O O O Si O Si O O O Si O O O Si O O O Hf O Hf O O Hf O O O O O Hf Hf O O O O O O Hf O Hf O O O O Hf O O O O O O Hf Hf Hf Hf O O Hf O O O Hf Hf O O O Hf O O O Hf Hf Hf O Hf O O O Hf Hf O O Hf O O O O O Hf V O O V O O Lu V V O O O O Lu O O O V O O O V O O O O", "tags": "01001011010111000000111110000110010111011001010100001110001000111111111121122112221212221211211211112221111212112222212221212222212112111211211111111111111111111111111111", "positions_angstrom": [[6.141, 8.973, 7.465], [6.26, 3.168, 13.067], [9.391, 1.949, 9.224], [10.166, 5.298, 6.418], [0.96, 7.697, 10.014], [6.963, 2.756, 8.577], [8.333, 3.196, 9.352], [1.058, 9.95, 12.923], [1.742, 6.793, 5.646], [4.594, 8.754, 10.597], [8.683, 5.002, 7.025], [8.958, 0.442, 11.295], [6.812, 4.084, 11.9], [3.628, 9.032, 13.385], [5.403, 3.307, 6.619], [3.148, 7.397, 7.823], [1.824, 9.548, 8.148], [3.17, 6.574, 6.419], [3.683, 3.306, 8.597], [4.172, 9.455, 9.214], [5.937, 9.48, 11.171], [5.581, 4.672, 10.992], [9.377, 7.109, 11.49], [2.973, 3.185, 9.979], [4.68, 7.155, 10.337], [0.199, 6.823, 6.169], [8.494, 9.266, 6.741], [4.538, 7.1, 5.69], [6.724, 8.22, 5.169], [1.478, 2.497, 9.823], [1.231, 3.137, 12.323], [7.877, 6.436, 6.803], [0.592, 8.653, 8.735], [2.814, 4.62, 10.734], [10.077, 9.801, 9.218], [9.04, 0.424, 9.695], [0.477, 7.255, 11.502], [6.467, 9.369, 12.716], [7.638, 0.006, 8.979], [7.84, 6.768, 11.764], [5.16, 9.522, 13.683], [3.407, 5.007, 6.67], [8.854, 4.558, 8.598], [1.087, 5.879, 12.12], [5.357, 8.448, 6.108], [7.617, 5.368, 12.558], [4.016, 9.436, 6.45], [3.382, 2.103, 11.173], [8.147, 7.855, 5.959], [7.968, 3.675, 6.339], [6.979, 1.038, 6.631], [7.304, 10.127, 7.452], [1.726, 1.91, 11.343], [5.674, 5.942, 9.984], [7.468, 0.001, 13.28], [4.506, 4.257, 7.586], [0.11, 7.644, 7.571], [5.345, 5.358, 8.499], [7.192, 7.913, 12.725], [3.329, 9.028, 7.898], [9.567, 7.525, 5.191], [6.842, 2.643, 6.967], [7.917, 3.418, 10.886], [10.178, 10.4, 13.595], [3.486, 8.901, 11.765], [8.918, 0.673, 12.902], [3.07, 4.539, 13.44], [2.431, 10.098, 13.792], [7.15, 6.597, 10.279], [2.021, 4.575, 12.156], [0.896, 8.406, 12.536], [1.235, 0.436, 11.633], [10.298, 3.582, 24.829], [3.399, 9.142, 19.524], [0.884, 7.188, 16.984], [10.296, 10.273, 23.304], [5.046, 9.154, 23.016], [6.716, 5.438, 21.182], [4.938, 6.094, 20.555], [5.046, 6.432, 22.817], [5.047, 3.903, 23.007], [6.794, 3.583, 24.826], [3.597, 2.28, 20.409], [8.546, 9.158, 23.011], [5.245, 1.217, 20.64], [6.796, 5.021, 23.297], [10.298, 6.389, 24.769], [10.294, 1.139, 24.78], [7.21, 4.243, 16.264], [1.545, 9.153, 23.012], [10.382, 5.737, 21.174], [4.97, 10.331, 19.169], [1.545, 7.68, 24.4], [9.913, 9.445, 18.264], [1.828, 1.249, 16.941], [8.547, 3.908, 23.015], [2.123, 2.526, 15.212], [1.339, 8.37, 19.651], [3.789, 0.875, 16.738], [5.636, 0.488, 17.338], [5.054, 1.182, 22.819], [8.546, 6.435, 22.814], [3.293, 8.829, 24.831], [6.846, 10.33, 21.163], [9.534, 5.577, 18.454], [8.9, 3.817, 20.438], [5.643, 4.034, 17.665], [1.546, 2.434, 24.405], [8.535, 5.895, 20.351], [5.045, 7.682, 24.403], [5.607, 8.875, 16.74], [6.65, 2.612, 21.085], [10.298, 5.019, 23.297], [3.297, 6.386, 24.773], [1.55, 6.43, 22.815], [10.294, 8.83, 24.828], [3.296, 10.267, 23.302], [0.74, 5.088, 17.372], [6.795, 6.389, 24.772], [6.796, 8.831, 24.829], [8.547, 1.187, 22.82], [1.441, 0.924, 20.708], [1.548, 3.9, 23.011], [7.725, 7.035, 16.78], [3.297, 3.58, 24.828], [3.297, 5.019, 23.298], [8.545, 7.685, 24.399], [5.048, 2.435, 24.402], [3.299, 1.138, 24.772], [8.496, 9.762, 20.039], [1.542, 1.18, 22.822], [8.388, 7.815, 20.094], [1.944, 0.326, 18.822], [6.796, 10.273, 23.304], [2.52, 3.744, 19.702], [10.311, 10.305, 21.151], [4.427, 4.75, 19.076], [8.546, 2.435, 24.406], [5.743, 2.232, 18.454], [8.78, 1.387, 19.912], [6.8, 1.14, 24.78], [3.553, 7.597, 20.781], [5.574, 7.484, 19.109], [1.598, 6.709, 20.74], [0.934, 8.768, 17.767], [10.132, 1.273, 16.841], [3.132, 5.142, 21.195], [8.338, 2.433, 21.098], [4.558, 3.629, 15.874], [7.209, 1.168, 16.183], [7.409, 2.712, 14.685], [3.069, 3.875, 15.062], [6.062, 7.444, 17.436], [3.246, 10.397, 21.195], [1.727, 3.255, 17.821], [1.291, 9.786, 16.464], [5.037, 6.263, 16.77], [3.099, 7.183, 16.106], [8.943, 2.143, 13.501], [3.009, 8.47, 17.736], [0.975, 2.776, 20.456], [8.298, 5.426, 17.079], [2.274, 5.178, 15.948], [8.86, 9.579, 15.806], [7.53, 10.216, 18.269], [8.754, 0.206, 16.889], [1.725, 5.6, 19.067], [3.382, 7.69, 14.199], [7.145, 5.145, 18.554], [9.646, 4.917, 16.103]]}, "structure_after_r2SCAN": {"cell_angstrom": [10.5, 10.5, 30.0], "elements": "O O O O O O Si Si O Si Si O Si Si O O O Si O O O O O Si O Si O O O O O O Si O O Si Si Si O Si O O O O Si O O O Si O O Si Si Si O Si O O O Si O Si O O O Si O O O Si O O O Hf O Hf O O Hf O O O O O Hf Hf O O O O O O Hf O Hf O O O O Hf O O O O O O Hf Hf Hf Hf O O Hf O O O Hf Hf O O O Hf O O O Hf Hf Hf O Hf O O O Hf Hf O O Hf O O O O O Hf V O O V O O Lu V V O O O O Lu O O O V O O O V O O O O", "tags": "01001011010111000000111110000110010111011001010100001110001000111111111121122112221212221211211211112221111212112222212221212222212112111211211111111111111111111111111111", "positions_angstrom": [[6.141, 8.973, 7.465], [6.24, 3.172, 13.061], [9.391, 1.949, 9.224], [10.166, 5.298, 6.418], [0.943, 7.69, 10.011], [6.963, 2.756, 8.577], [8.326, 3.198, 9.357], [0.948, 9.873, 12.9], [1.742, 6.793, 5.646], [4.517, 8.73, 10.606], [8.683, 5.002, 7.025], [8.886, 0.434, 11.288], [6.799, 4.099, 11.902], [3.503, 8.953, 13.382], [5.403, 3.307, 6.619], [3.148, 7.397, 7.823], [1.824, 9.548, 8.148], [3.17, 6.574, 6.419], [3.683, 3.306, 8.597], [4.172, 9.455, 9.214], [5.839, 9.468, 11.204], [5.55, 4.667, 10.997], [9.276, 7.188, 11.407], [2.921, 3.1, 9.942], [4.584, 7.129, 10.351], [0.199, 6.823, 6.169], [8.494, 9.266, 6.741], [4.538, 7.1, 5.69], [6.724, 8.22, 5.169], [1.489, 2.318, 9.665], [0.948, 3.014, 12.094], [7.877, 6.436, 6.803], [0.592, 8.653, 8.735], [2.658, 4.525, 10.7], [10.077, 9.801, 9.218], [9.033, 0.423, 9.688], [0.374, 7.225, 11.455], [6.354, 9.357, 12.747], [7.638, 0.006, 8.979], [7.762, 6.811, 11.749], [5.034, 9.445, 13.712], [3.407, 5.007, 6.67], [8.854, 4.558, 8.598], [0.87, 5.787, 12.03], [5.357, 8.448, 6.108], [7.579, 5.405, 12.528], [4.016, 9.436, 6.45], [3.27, 2.046, 11.187], [8.147, 7.855, 5.959], [7.968, 3.675, 6.339], [6.979, 1.038, 6.631], [7.304, 10.127, 7.452], [1.614, 1.783, 11.216], [5.612, 5.941, 9.994], [7.316, 0.065, 13.262], [4.506, 4.257, 7.586], [0.11, 7.644, 7.571], [5.345, 5.358, 8.499], [7.144, 7.942, 12.747], [3.329, 9.028, 7.898], [9.567, 7.525, 5.191], [6.842, 2.643, 6.967], [7.906, 3.43, 10.889], [10.057, 10.318, 13.564], [3.391, 8.878, 11.758], [8.824, 0.652, 12.89], [2.652, 4.344, 13.441], [2.304, 10.022, 13.794], [7.059, 6.649, 10.276], [1.754, 4.448, 12.049], [0.809, 8.315, 12.551], [1.145, 0.317, 11.58], [9.444, 3.349, 24.709], [2.518, 8.906, 19.4], [0.035, 6.942, 16.822], [9.443, 10.039, 23.184], [4.193, 8.921, 22.897], [5.883, 5.187, 21.06], [4.101, 5.837, 20.455], [4.192, 6.199, 22.697], [4.194, 3.669, 22.887], [5.941, 3.35, 24.707], [2.729, 1.978, 20.252], [7.693, 8.924, 22.891], [4.408, 0.932, 20.494], [5.943, 4.788, 23.178], [9.445, 6.155, 24.649], [9.441, 0.906, 24.661], [6.46, 3.852, 16.249], [0.692, 8.919, 22.892], [9.543, 5.473, 21.036], [4.149, 10.006, 19.053], [0.692, 7.447, 24.281], [9.117, 9.212, 18.127], [1.066, 0.994, 16.809], [7.694, 3.674, 22.895], [1.393, 2.308, 15.079], [0.474, 8.094, 19.508], [3.009, 0.6, 16.665], [4.875, 0.159, 17.235], [4.201, 0.948, 22.7], [7.693, 6.201, 22.695], [2.44, 8.595, 24.711], [6.029, 10.08, 21.035], [8.759, 5.264, 18.316], [8.065, 3.51, 20.418], [4.901, 3.686, 17.643], [0.693, 2.2, 24.286], [7.703, 5.596, 20.191], [4.192, 7.448, 24.284], [4.735, 8.552, 16.642], [5.784, 2.357, 20.983], [9.445, 4.786, 23.178], [2.444, 6.152, 24.653], [0.697, 6.196, 22.695], [9.441, 8.596, 24.708], [2.443, 10.033, 23.183], [-0.021, 4.838, 17.203], [5.942, 6.156, 24.652], [5.943, 8.597, 24.71], [7.694, 0.954, 22.7], [0.62, 0.714, 20.583], [0.695, 3.667, 22.891], [6.922, 6.694, 16.642], [2.444, 3.346, 24.708], [2.444, 4.785, 23.178], [7.692, 7.451, 24.28], [4.194, 2.202, 24.282], [2.446, 0.904, 24.652], [7.679, 9.475, 19.901], [0.689, 0.947, 22.703], [7.599, 7.531, 20.003], [1.114, 0.065, 18.694], [5.943, 10.039, 23.185], [1.708, 3.495, 19.562], [9.455, 10.119, 21.017], [3.652, 4.449, 18.995], [7.693, 2.201, 24.286], [4.971, 1.873, 18.419], [7.834, 1.119, 19.666], [5.947, 0.907, 24.66], [2.709, 7.334, 20.61], [4.837, 7.154, 19.0], [0.749, 6.445, 20.606], [0.141, 8.495, 17.598], [9.318, 1.001, 16.694], [2.274, 4.883, 21.07], [7.462, 2.088, 20.947], [3.761, 3.339, 15.933], [6.478, 0.856, 16.127], [7.174, 2.393, 14.694], [2.369, 3.645, 15.021], [5.277, 7.136, 17.328], [2.398, 10.128, 21.078], [0.953, 3.004, 17.665], [0.519, 9.531, 16.313], [4.241, 5.953, 16.696], [2.434, 7.001, 15.916], [8.851, 2.085, 13.563], [2.161, 8.17, 17.615], [0.138, 2.547, 20.288], [7.528, 5.097, 16.969], [1.536, 4.998, 15.807], [8.146, 9.305, 15.629], [6.707, 9.789, 18.118], [8.001, -0.141, 16.79], [0.907, 5.346, 18.921], [3.203, 7.593, 14.15], [6.391, 4.854, 18.471], [8.867, 4.535, 15.979]]}, "run_times": ["melt and quench of 2 cells with the learned potential PET-MAD, 64 runs (170 atoms): 2,165 to 5,495 s each on 4 vCPUs (AMD EPYC, Intel Xeon).", "r²SCAN relaxation, 128 runs (170 atoms): 115 to 897 s each on 16 vCPUs (AMD EPYC, Intel Xeon).", "HSE06 single point, 4 runs (170 atoms): 672 to 1,406 s each on 16 vCPUs (AMD EPYC, Intel Xeon)."]}